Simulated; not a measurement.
{"formula": "H3O2", "space_group": "C2/c", "property": "electric field gradients and quadrupole couplings", "method": {"name": "r²SCAN+rVV10", "program": "dft", "known_error": "In our tests on 74 crystals, 83 quadrupole couplings of various elements lay typically 10% from the measured ones, and within 25% four times in five, though small ones can be far off."}, "notes": ["The gradients are for atoms at rest. Vzz is the tensor's principal value of largest size. A coupling is the size of eQVzz/h, for the isotope's tabulated quadrupole moment Q (Stone, IAEA, INDC(NDS)-0833, 2021). A site's number counts its element's sites in the structure's order.", "Our tests had no ²H. Where water or a CH₃, NH₃ or NH₄ group turns, a measured coupling is an average, and can be far smaller.", "The remaining notes are on the crystal's structure and ground state.", "In a crystal of molecules, the gap in r²SCAN+rVV10 was typically 35 to 45% narrower than by G₀W₀ in our tests."], "caution": "Some of these results are doubtful; see the notes after them.", "values": {"sites": {"H1": {"Vzz_1e21_V_per_m2": 2.53, "asymmetry": 0.29, "isotope": "2H", "quadrupole_coupling_size_MHz": 0.175, "highest_NQR_line_MHz": 0.144}, "H2": {"Vzz_1e21_V_per_m2": 3.27, "asymmetry": 0.12, "isotope": "2H", "quadrupole_coupling_size_MHz": 0.226, "highest_NQR_line_MHz": 0.176}, "H3": {"Vzz_1e21_V_per_m2": 2.98, "asymmetry": 0.12, "isotope": "2H", "quadrupole_coupling_size_MHz": 0.206, "highest_NQR_line_MHz": 0.161}, "O1": {"Vzz_1e21_V_per_m2": 28.4, "asymmetry": 0.69, "Vzz_axis": "along c (towards a neighbouring O)", "isotope": "17O", "quadrupole_coupling_size_MHz": 17.6, "highest_NQR_line_MHz": 4.9}, "O2": {"Vzz_1e21_V_per_m2": -11.4, "asymmetry": 0.88, "Vzz_axis": "at 89° to the line to its nearest atom, an H", "isotope": "17O", "quadrupole_coupling_size_MHz": 7.08, "highest_NQR_line_MHz": 1.91}}}, "structure": {"cell": {"a": 8.556, "b": 9.246, "c": 4.324, "beta": 116.48}, "sites": [["H", "8f", 0.1069, 0.1365, 0.0758], ["H", "8f", 0.114, 0.3349, 0.6106], ["H", "8f", 0.185, 0.4735, 0.486], ["O", "8f", 0.0105, 0.1738, 0.5923], ["O", "8f", 0.1948, 0.4175, 0.6891]], "relaxed_in": "r²SCAN+rVV10", "starting_structure": "a calculated one from the Materials Cloud three-dimensional crystals database, as copied in the data set Massive Atomic Diversity"}, "ground_state": {"method": "r²SCAN+rVV10", "program": "dft", "energy_above_hull_meV_per_atom": 103, "magnetic_order": "none"}, "notes_on_the_results": {"notes": ["By Löwdin's projections, O1's p orbital along the axis of Vzz holds 1.05 electrons, and the two across it 1.80 each on average; O2's p orbital along the axis of Vzz holds 1.89 electrons, and the two across it 1.58 each on average. These counts move charge from anions to cations, so they compare only between sites with like neighbours, and to about 0.03 electron. In our tests such counts followed large changes of a gradient, but not always those of about 10%.", "Where the asymmetry is near 1, Vzz's sign and axis say little."]}, "run_times": {"this_property": ["r²SCAN+rVV10 single point with electric field gradients (20 atoms, 256 k-points): 9 s on 16 vCPUs (Intel Xeon).", "r²SCAN+rVV10 single point (20 atoms, 256 k-points): 4 s on 16 vCPUs (AMD EPYC).", "Together these used 3.5 vCPU-minutes."]}}